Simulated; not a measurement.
{"formula": "Na3Y3HfS8", "space_group": "R-3m", "property": "orbital make-up of the electronic states", "method": {"name": "r²SCAN, with Löwdin's projections of the states", "program": "our DFT code", "known_error": "In our tests on 61 crystals, our DFT code and VASP agreed within 0.05 eV on a centre and 1 point on a share nine times in ten, but another choice of orbitals often changes a share by 10 to 60% of itself, and typically moves a centre by 0.1 eV, or by 0.3 for an early metal's d and 0.7 for a metal's p."}, "notes": ["Our DFT code projects the states on free atoms' orbitals, made orthogonal by Löwdin's method, and our own script averages over energy, so counts and shares are approximate.", "A shell's centre is the mean energy of the middle 80% of its filled states, over all its element's atoms, and its marks are the means around their 10% and 90% points. Its count includes its share of the bonds, so a formally empty shell has one too.", "Energies are from the valence-band top, and states are counted down to −17 eV. A shell may have gaps between its marks, so its centre is a mean and needn't be a level. Weight in a distant band can pull a mark far out, and the centre too.", "The shares of the highest filled and the lowest empty state are means over any states that are degenerate with them. Those within 0.3 eV can differ, since a flatter band nearby can outweigh that state.", "The rest of the states lies in shells that aren't named, such as most elements' outer s, or in no orbital, as between the atoms. Most metals' empty p shells aren't projected on, so their neighbours' counts and shares take in part of that weight.", "The d shell of Y is wide enough to take in part of the neighbours' states, so its weight in the filled states can be too high.", "These states are calculated without spin–orbit coupling, which would split Hf 5d.", "The remaining notes are on the crystal's structure and ground state.", "The gap in r²SCAN is typically 20 to 30% too narrow, by our tests."], "structure": {"cell": {"a": 7.833, "c": 19.996}, "sites": [["Na", "9d", 0.5, 0, 0.5], ["Y", "9e", 0.5, 0, 0], ["Hf", "3a", 0, 0, 0], ["S", "6c", 0, 0, 0.2572], ["S", "18h", 0.157, 0.843, 0.0725]], "relaxed_in": "r²SCAN", "starting_structure": "a calculated one from the Alexandria database"}, "values": {"filled_shells": {"Y 4d": {"electrons_per_atom": 1.7, "centre_eV": null, "lower_mark_eV": null, "upper_mark_eV": -1.1}, "Hf 5d": {"electrons_per_atom": 2.5, "centre_eV": null, "lower_mark_eV": null, "upper_mark_eV": -1.6}, "S 3p": {"electrons_per_atom": 4.9, "centre_eV": -1.66, "lower_mark_eV": -2.9, "upper_mark_eV": -0.5}}, "shares_within_0.3_eV_of_the_valence_band_top_percent": {"S 3p": 96, "Y 4d": 2, "the rest": 2}, "shares_within_0.3_eV_of_the_conduction_band_bottom_percent": {"Y 4d": 46, "Hf 5d": 32, "S 3p": 12, "the rest": 10}, "shares_of_the_highest_filled_state_percent": {"S 3p": 99, "the rest": 1}, "shares_of_the_lowest_empty_state_percent": {"Y 4d": 49, "Hf 5d": 31, "S 3p": 11, "the rest": 8}}, "ground_state": {"method": "r²SCAN", "program": "our DFT code", "energy_above_hull_meV_per_atom": 0, "magnetic_order": "none"}, "notes_on_the_results": {"notes": ["Part of Y 4d lies far down, among the s bands, which pull its lower mark down to −11.3 eV, and can pull its centre too, which comes out at −3.04 eV, so neither is given as a value.", "Part of Hf 5d lies far down, among the s bands, which pull its lower mark down to −10.7 eV, and can pull its centre too, which comes out at −3.13 eV, so neither is given as a value."]}, "run_times": {"this_property": ["Our DFT code, r²SCAN single point with density of states (15 atoms, 4×4×4 k-mesh, 9×9×9 k-mesh for the density of states): 26 s on 16 vCPUs (Intel Xeon)."]}}